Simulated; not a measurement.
{"formula": "Zr3As2P", "space_group": "Immm", "property": "relaxed structure and formation energy", "method": {"name": "r²SCAN", "program": "dft", "known_error": "On compounds other than oxides and halides in our tests, it missed measured formation enthalpies by 0.06 eV per atom and volumes by 1.6% on average. Its competing phases and elements may have used any of our builds. Put on one zero, their energies agreed within 0.13 meV per atom in nine of ten, but about one magnetic run in fifty ended in another state."}, "notes": ["A learned potential took the relaxation's first steps, and DFT finished it. No distortion of lower symmetry was looked for, except any that an order of spins or orbitals brings, so the crystal may be unstable against one.", "The hull is built from a list of measured and predicted phases of these elements, in the same method. Most of those were relaxed by a learned potential and then loosely by DFT, which in a few left the potential's cell as it was.", "In our tests the cohesive energies of 22 transition metals missed by 0.4 eV per atom on average, and a compound carries its elements' errors in proportion.", "The states at the Fermi level are averaged over about 0.1 eV.", "A label such as Zr1 counts that element's sites, in the structure's order.", "Our list of phases has no other structure of this formula, so none was compared."], "structure": {"cell": {"a": 3.813, "b": 5.386, "c": 11.547}, "sites": [["Zr", "2a", 0, 0, 0], ["Zr", "4i", 0, 0, 0.3485], ["As", "4j", 0.5, 0, 0.1712], ["P", "2d", 0.5, 0, 0.5]], "relaxed_in": "r²SCAN", "before_relaxation": {"source": "a calculated one from the Alexandria database", "space_group": "Immm", "cell": {"a": 3.821, "b": 5.385, "c": 11.627}, "sites": [["Zr", "2a", 0, 0, 0], ["Zr", "4i", 0, 0, 0.3485], ["As", "4j", 0.5, 0, 0.1717], ["P", "2d", 0.5, 0, 0.5]]}}, "values": {"formation_energy_eV_per_atom": -1.359, "energy_above_hull_meV_per_atom": 84, "cohesive_energy_eV_per_atom": 5.73, "band_gap_eV": 0.0, "states_at_fermi_level_per_eV_per_atom": 0.47, "unenhanced_sommerfeld_coefficient_mJ_per_K2_per_mol_of_atoms": 1.1, "density_g_per_cm3": 6.36, "volume_Å3_per_atom": 19.76, "magnetic_order": "none", "dimensions_of_bonding": 3, "is_polar": false, "nearest_neighbours_Å": {"Zr–P": 2.59, "Zr–As": 2.7}, "neighbours": {"Zr1": "2 P at 2.69 Å, 4 As at 2.75 Å and 10 Zr (8 at 3.73 and 2 at 3.81 Å) [ZrP₂As₄ octahedron]", "Zr2": "2 P at 2.59 Å, 4 As (2 at 2.70 and 2 at 2.80 Å) and 7 Zr (1 at 3.50, 4 at 3.73 and 2 at 3.81 Å) [ZrP₂As₄ octahedron, angles 86 to 95°]", "As": "6 Zr (2 at 2.70, 2 at 2.75 and 2 at 2.80 Å)", "P": "6 Zr (4 at 2.59 and 2 at 2.69 Å)"}, "lowest_mixture_of_other_formulas": [{"formula": "Zr2AsP", "space_group": "P6_3/mmc", "share_of_atoms": 0.667, "formation_energy_eV_per_atom": -1.499, "structure_is_by_analogy": true}, {"formula": "ZrAs", "space_group": "P6_3/mmc", "share_of_atoms": 0.333, "formation_energy_eV_per_atom": -1.332, "structure_is_from": "the Materials Project"}], "energy_above_that_mixture_meV_per_atom": 84}, "notes_on_the_results": {"notes": ["Through its 4 As and 2 P, each Zr shares edges with 12 Zr, and corners with 6 Zr (Zr–P/As–Zr 170 to 180°).", "The formation energy is relative to ω-Zr (lower in r²SCAN than its usual form), black As (not its usual form) and black P (measured enthalpies usually start from red P or else from white P, which lies higher).", "No lower state came from starting with parallel spins."]}, "run_times": {"relaxation_and_ground_state": ["The learned potential PET-MAD, first guess at the structure, which DFT may not use (6 atoms): 12 s on 4 vCPUs (Intel Xeon).", "r²SCAN single point, 5 runs (6 atoms): from 8 s (243 k-points, light settings) to 16 s (960 k-points) on 4 vCPUs (AMD EPYC), summing to 56 s.", "r²SCAN relaxation (6 atoms, 320 k-points, 5 steps): 16 s on 4 vCPUs (AMD EPYC).", "r²SCAN relaxation (6 atoms, 960 k-points, 5 steps): 12 s on 16 vCPUs (AMD EPYC).", "r²SCAN single point with band energies (6 atoms, 432 k-points, bands at 307 k-points): 10 s on 16 vCPUs (AMD EPYC).", "Together these used 11 vCPU-minutes."]}}